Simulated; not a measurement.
{"subject": "InAs with Be on 3.7% of the In sites (6.6×10²⁰ cm⁻³)", "series": ["Dopants on 3.7% of the In sites of InAs (6.6×10²⁰ cm⁻³)", "Be on In in InAs"], "host": {"name": "InAs", "space_group": "F-43m", "conventional_vectors_ang": {"a": [6.082, 0.0, 0.0], "b": [0.0, 6.082, 0.0], "c": [0.0, 0.0, 6.082]}, "about": "Its lattice was relaxed beforehand in our DFT code, with r²SCAN+rVV10.", "conduction_edge_at": "Γ", "valence_edge_at": "Γ"}, "cell": {"about": "One neutral dopant in a periodic cell with the undoped lattice, so the dopants form an ordered array, all of them substitutional, with no pairs, clusters or compensating defects. It doesn't show whether so much can be dissolved, or how much of it would be active in a real sample. In particular, one neutral dopant can't form a negative DX centre by taking another's electron.", "formula": "In26As27Be", "nearest_dopants_apart_ang": 12.9, "vectors_ang": [[0.0, 9.123, 9.123], [9.123, 0.0, 9.123], [9.123, 9.123, 0.0]]}, "structure": {"method": "r²SCAN in VASP 6.6.1 (our patched build), on a k-mesh of 3×3×3, through Γ, with our own optimiser. PBEsol first relaxed 6 starts with no symmetry in a cell of 64 atoms: the dopant on its site, with its neighbours moved out or in, with a bond broken in either of two ways, and shaken. r²SCAN then relaxed the lowest few there, each with the symmetry that it nearly had, and the best once more with no symmetry and a bond stretched. The lowest, and up to three others that might be lower at this concentration, were then relaxed in this cell. A form with less symmetry is taken only if it's lower by about 0.03 eV. In r²SCAN, a dopant whose valence differs from the replaced atom's began with a moment, and unless one is given lost it, or was lower without it. A hybrid's own relaxation, which wasn't run, might trap a carrier that this leaves free.", "site": "In site, beside 4 As", "point_group": "-43m", "keeps_the_site's_symmetry": true, "dopant's_move_ang": 0.0, "bonds_ang": ["As 2.351", "As 2.351", "As 2.351", "As 2.351"], "the_replaced_atom's_bonds_ang": ["As 2.634", "As 2.634", "As 2.634", "As 2.634"], "atoms_near_the_dopant_ang": ["Be 0.000 0.000 0.000", "As 1.357 -1.357 -1.357", "As -1.357 1.357 -1.357", "As -1.357 -1.357 1.357", "As 1.357 1.357 1.357"]}, "lattice_strain": {"method": "r²SCAN in VASP 6.6.1 (our patched build): the doped cell's stress, less the undoped cell's and corrected for the plane waves' cutoff and the forces left on its atoms, over the host's stiffness. This is the strain that would free the cell, to first order, averaged over the dopant's orientations. It includes the free carriers' own effect. The bands below are at the undoped lattice, and the gap's further change is the undoped host's under this strain, in r²SCAN.", "known_error": "Against measured lattices, for 17 dopants in Si, Ge, diamond, GaAs, GaSb and two oxides, the median error in the strain over the dopants' density was 0.25 Å³, or 9%, with every sign right, which passed our check. In those oxides, Nb's in SrTiO₃ was 1% too large, and Sn's in In₂O₃ 37% too small. It has no layered host.", "mean_linear_strain_percent": -0.574, "linear_strain_over_the_dopants'_density_ang3": -8.72, "gap's_further_change_eV": 0.095}, "bands": {"method": "Each method is a self-consistent run in VASP 6.6.1 (our patched build) on the structure above, with a Gaussian smearing of 0.08 eV and no spin–orbit coupling. Our own script unfolds its orbitals by projecting them on the host's Bloch states. A doped cell's band edge is where most of the weight of the host's edge state has gone, so the dopant's own states may lie in the gap beyond it. Where the dopant splits degenerate states, an edge or valley is the mean of those that fold onto one k-point of the cell. Changes are from the same cell with no dopant, and an edge's own shift is against the mean potential at the cores of the host's atoms beyond the dopant's neighbours. A share on an atom is that of the weight within all the atoms' spheres. Carriers count as free where over half of their orbital (or 35%, if that gives a whole number of them) lies on the host's few states nearest the edge, or nearly all on its nearest dozen, and the edge itself holds some. Two filled orbitals that share one such state evenly count as one. The plane waves reach 330 eV, with the PAW files As_GW, Be_GW and In_d_GW. The undoped host's Fermi surface for that many carriers comes from fine k-meshes of its primitive cell, in the same method, at 0 K, and gives the rigid bands' values. The unfolded band's shift and slope at 4 pairs of k-points then give the values with the dopant, and those with the same carriers in a uniform background in its place. Those points lie away from the array's Bragg planes, on HSE06's surface for the nearest of 0.5, 1, 2 or 3 carriers in the cell. An ordered array also slows an orbital just by mixing in the host's states that it folds nearby, as a random alloy wouldn't. So the slope is divided by that which the same mixture of up to 14 of the nearest would have in the rigid bands. The Fermi level and the edges keep the array's repulsion between those states, except among nearly level ones, whose mean is taken. The optical mass is ne²/ε₀ωp², with ωp unscreened, so a measured plasma edge lies lower by about √ε∞. It has no enhancement by phonons. None of these functionals has the carriers' dynamical screening, which narrows a real doped crystal's gap, and only the hybrid has part of their exchange. The absorption edge is the lowest vertical transition that the carriers don't block, whether or not it's allowed, with no excitons or band tails. The band that holds no carriers is taken to shift as its edge does. The array folds host states near the valence edge onto each other, and the dopant's self-consistent potential mixes them. The scattering potential is the root-mean-square matrix element between those that first become nearly level, about 0.28 eV from the edge and 0.60 Å⁻¹ apart, times the cell's volume. Where a second band is nearly level at the same wavevector, the mean includes the element with it too, which may be zero by symmetry. In the Born approximation the rate of scattering between them goes as its square. It isn't a mobility, and says nothing of scattering between other states. It's left out where the dopant mixes them strongly with further levels.", "known_error": "The masses missed our check against measured plasma energies: for 10 pairs of host and dopant, HSE06's median error was 32%, and the meta-GGAs' 19 to 34%. In HSE06, Mo in In₂O₃ got no mass, and counts as a miss. P in Ge was within 1%, Sn in In₂O₃ about 10% too light, C in GaAs 45% too heavy, and Nb in SrTiO₃ 65% too light. Two labs' masses for Al in ZnO themselves differ by a factor of 1.8. The rise of the absorption edge, or of the Fermi level over the valence edge, missed our check: for 10 donors in oxides and GaN, HSE06's was always above the measured one, by a median of 0.24 eV, or 82%, and the meta-GGAs' by 0.23 to 0.29 eV. It had the right order in 39 of the 41 pairs of one lab's samples that differ by over 0.05 eV. The gap's narrowing by carriers missed our check: for Si in β-Ga₂O₃ and Zn in GaAs, HSE06 gave only about 12% of that inferred from measurements, and the meta-GGAs about 5%. In our tests on F in ZnO and Al in Si, a cutoff of 620 eV with finer grids moved the meta-GGAs' change of gap, Fermi level and mass by at most 1%. For Al in 54 atoms of Si, a finer k-mesh moved HSE06's by 3%, 1% and under 1%. The array's shape matters. For 147 dopants in two shapes of cell, scaled to one concentration, r²SCAN's change of gap differed by a median of 0.012 eV (28% of it), and for one in ten by over 0.04 eV, or more than its own size. Between two shapes of cell, for 120 donors and acceptors in r²SCAN, the dopant's effect on the Fermi level differed by a median of 0.006 eV (2% of its depth), and for one in ten by over 0.04 eV (9%). Its effect on the mass differed by under 4% of the mass for nine in ten. ", "HSE06, a screened hybrid": {"k_mesh": "2×2×2, through Γ", "spin": "It was run without spin.", "outcome": "Each dopant gives 1 free hole to the host's valence band, or 6.6×10²⁰ cm⁻³.", "undoped_gap_eV": 0.394, "gap_change_eV": 0.018, "conduction_edge": {"shift_eV": 0.074, "weight_kept_percent": 100, "on_the_dopant_percent": 1.2}, "valence_edge": {"shift_eV": 0.057, "weight_kept_percent": 98, "on_the_dopant_percent": 0.3}, "free_holes": {"with_the_dopant": {"fermi_level_below_the_valence_edge_eV": 0.207, "fermi_level_below_the_conduction_edge_eV": 0.619, "absorption_edge's_rise_eV": 0.417, "optical_mass_in_electron_masses": 0.456, "unscreened_plasma_energy_eV": 1.41}, "undoped_in_a_uniform_background": {"gap_change_eV": -0.012, "fermi_level_below_the_valence_edge_eV": 0.218, "absorption_edge's_rise_eV": 0.399, "optical_mass_in_electron_masses": 0.446, "unscreened_plasma_energy_eV": 1.43}, "undoped_with_rigid_bands": {"fermi_level_below_the_valence_edge_eV": 0.212, "absorption_edge's_rise_eV": 0.405, "optical_mass_in_electron_masses": 0.449, "unscreened_plasma_energy_eV": 1.42, "states_at_the_fermi_level_per_eV_cm3": 4.8e+21}}, "band_at_the_fermi_surface": {"slope_over_the_undoped_band's": 0.98, "at_each_pair_of_k_points": [0.99, 0.98, 0.98, 0.98], "with_only_the_seven_nearest_put_down_to_the_array": 0.98, "with_the_array's_own_slowing": 0.98, "weight_kept_percent": 98, "on_the_dopant_percent": 0.5, "on_the_replaced_atom_when_undoped_percent": 1.0}, "scattering_potential_for_holes_eV_ang3": 5.0}, "r²SCAN, a meta-GGA": {"k_mesh": "6×6×6, through Γ", "spin": "It was run without spin.", "outcome": "Each dopant gives 1 free hole to the host's valence band, or 6.6×10²⁰ cm⁻³.", "gap_change_eV": 0.048, "conduction_edge": {"shift_eV": 0.076, "weight_kept_percent": 99, "on_the_dopant_percent": 1.1}, "valence_edge": {"shift_eV": 0.028, "weight_kept_percent": 98, "on_the_dopant_percent": 0.3}, "free_holes": {"with_the_dopant": {"fermi_level_below_the_valence_edge_eV": 0.191, "fermi_level_below_the_conduction_edge_eV": 0.368, "absorption_edge's_rise_eV": 0.43, "optical_mass_in_electron_masses": 0.483, "unscreened_plasma_energy_eV": 1.37}, "undoped_in_a_uniform_background": {"gap_change_eV": 0.012, "fermi_level_below_the_valence_edge_eV": 0.203, "absorption_edge's_rise_eV": 0.406, "optical_mass_in_electron_masses": 0.473, "unscreened_plasma_energy_eV": 1.39}, "undoped_with_rigid_bands": {"fermi_level_below_the_valence_edge_eV": 0.203, "absorption_edge's_rise_eV": 0.395, "optical_mass_in_electron_masses": 0.469, "unscreened_plasma_energy_eV": 1.39, "states_at_the_fermi_level_per_eV_cm3": 5e+21}, "rigid_bands'_change_with_spin_orbit_coupling": {"fermi_level's_depth_eV": 0.097, "optical_mass_percent": 25}}, "band_at_the_fermi_surface": {"slope_over_the_undoped_band's": 0.97, "at_each_pair_of_k_points": [0.97, 0.97, 0.97, 0.97], "with_only_the_seven_nearest_put_down_to_the_array": 0.97, "with_the_array's_own_slowing": 0.97, "weight_kept_percent": 98, "on_the_dopant_percent": 0.4, "on_the_replaced_atom_when_undoped_percent": 1.0}, "scattering_potential_for_holes_eV_ang3": 5.0}, "TASK, a meta-GGA made for band gaps": {"k_mesh": "6×6×6, through Γ", "spin": "It was run without spin.", "outcome": "Each dopant gives 1 free hole to the host's valence band, or 6.6×10²⁰ cm⁻³.", "gap_change_eV": 0.044, "conduction_edge": {"shift_eV": 0.078, "weight_kept_percent": 99, "on_the_dopant_percent": 1.2}, "valence_edge": {"shift_eV": 0.033, "weight_kept_percent": 98, "on_the_dopant_percent": 0.2}, "free_holes": {"with_the_dopant": {"fermi_level_below_the_valence_edge_eV": 0.198, "fermi_level_below_the_conduction_edge_eV": 0.897, "absorption_edge's_rise_eV": 0.424, "optical_mass_in_electron_masses": 0.469, "unscreened_plasma_energy_eV": 1.39}, "undoped_in_a_uniform_background": {"gap_change_eV": 0.014, "fermi_level_below_the_valence_edge_eV": 0.209, "absorption_edge's_rise_eV": 0.404, "optical_mass_in_electron_masses": 0.459, "unscreened_plasma_energy_eV": 1.41}, "undoped_with_rigid_bands": {"fermi_level_below_the_valence_edge_eV": 0.21, "absorption_edge's_rise_eV": 0.391, "optical_mass_in_electron_masses": 0.456, "unscreened_plasma_energy_eV": 1.41, "states_at_the_fermi_level_per_eV_cm3": 4.9e+21}}, "band_at_the_fermi_surface": {"slope_over_the_undoped_band's": 0.97, "at_each_pair_of_k_points": [0.97, 0.97, 0.97, 0.97], "with_only_the_seven_nearest_put_down_to_the_array": 0.97, "with_the_array's_own_slowing": 0.97, "weight_kept_percent": 98, "on_the_dopant_percent": 0.4, "on_the_replaced_atom_when_undoped_percent": 0.9}, "scattering_potential_for_holes_eV_ang3": 5.0}, "LAK, a meta-GGA made for gaps and bonding": {"k_mesh": "6×6×6, through Γ", "spin": "It was run without spin.", "outcome": "Each dopant gives 1 free hole to the host's valence band, or 6.6×10²⁰ cm⁻³.", "gap_change_eV": 0.023, "conduction_edge": {"shift_eV": 0.063, "weight_kept_percent": 100, "on_the_dopant_percent": 1.2}, "valence_edge": {"shift_eV": 0.039, "weight_kept_percent": 98, "on_the_dopant_percent": 0.3}, "free_holes": {"with_the_dopant": {"fermi_level_below_the_valence_edge_eV": 0.186, "fermi_level_below_the_conduction_edge_eV": 0.797, "absorption_edge's_rise_eV": 0.383, "optical_mass_in_electron_masses": 0.498, "unscreened_plasma_energy_eV": 1.35}, "undoped_in_a_uniform_background": {"gap_change_eV": 0.005, "fermi_level_below_the_valence_edge_eV": 0.195, "absorption_edge's_rise_eV": 0.374, "optical_mass_in_electron_masses": 0.488, "unscreened_plasma_energy_eV": 1.36}, "undoped_with_rigid_bands": {"fermi_level_below_the_valence_edge_eV": 0.196, "absorption_edge's_rise_eV": 0.369, "optical_mass_in_electron_masses": 0.486, "unscreened_plasma_energy_eV": 1.37, "states_at_the_fermi_level_per_eV_cm3": 5.2e+21}}, "band_at_the_fermi_surface": {"slope_over_the_undoped_band's": 0.98, "at_each_pair_of_k_points": [0.97, 0.98, 0.98, 0.98], "with_only_the_seven_nearest_put_down_to_the_array": 0.97, "with_the_array's_own_slowing": 0.97, "weight_kept_percent": 98, "on_the_dopant_percent": 0.5, "on_the_replaced_atom_when_undoped_percent": 1.0}, "scattering_potential_for_holes_eV_ang3": 5.0}}, "run_times": ["PBEsol relaxation of a doped cell in VASP, 6 runs (64 atoms): 283 to 627 s each on 8 vCPUs (AMD EPYC, Intel Xeon).", "r²SCAN relaxation of a doped cell in VASP, 2 runs (64 atoms): 1,006 to 4,529 s each on 32 vCPUs (AMD EPYC).", "r²SCAN relaxation of a doped cell in VASP (54 atoms): 1,004 s on 16 vCPUs (AMD EPYC).", "r²SCAN bands of the doped cell in VASP (54 atoms): 1,543 s on 32 vCPUs (AMD EPYC).", "r²SCAN stress of the doped cell in VASP (54 atoms): 1,671 s on 32 vCPUs (AMD EPYC).", "r²SCAN stress of the undoped cell in VASP (54 atoms): 1,851 s on 32 vCPUs (AMD EPYC).", "r²SCAN bands of the undoped cell in VASP (54 atoms): 1,327 s on 32 vCPUs (AMD EPYC).", "r²SCAN bands of the undoped cell with carriers in a uniform background in VASP (54 atoms): 1,191 s on 32 vCPUs (AMD EPYC).", "TASK bands of the doped cell in VASP (54 atoms): 1,327 s on 32 vCPUs (AMD EPYC).", "TASK bands of the undoped cell in VASP (54 atoms): 1,064 s on 32 vCPUs (AMD EPYC).", "TASK bands of the undoped cell with carriers in a uniform background in VASP (54 atoms): 1,314 s on 32 vCPUs (AMD EPYC).", "LAK bands of the doped cell in VASP (54 atoms): 1,181 s on 32 vCPUs (AMD EPYC).", "LAK bands of the undoped cell in VASP (54 atoms): 1,891 s on 32 vCPUs (AMD EPYC).", "LAK bands of the undoped cell with carriers in a uniform background in VASP (54 atoms): 1,279 s on 32 vCPUs (AMD EPYC).", "HSE06 bands of the doped cell in VASP (54 atoms): 6,223 s on 32 vCPUs (AMD EPYC).", "HSE06 bands of the undoped cell in VASP (54 atoms): 9,792 s on 32 vCPUs (AMD EPYC).", "HSE06 bands of the undoped cell with carriers in a uniform background in VASP (54 atoms): 7,519 s on 32 vCPUs (AMD EPYC)."]}